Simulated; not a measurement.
{"formula": "Sr4Hf3SnO12", "space_group": "P-1", "property": "point defect", "of": {"defect": "N on O's site", "site": ["O", "2i", 0.2227, 0.2787, 0.4638]}, "method": {"name": "r²SCAN supercell at one k-point, searched from several starting structures in PBEsol, relaxed in VASP, given its energies by single points in our DFT code, corrected for its size, and set against HSE06's band edges", "program": "VASP 6.6.1 for the supercells' structures, with our DFT code for their energies, our DFT code for the band edges and the permittivity, and pydefect 0.10.1 for the correction", "known_error": "Twenty-four acceptors' levels were 0.26 eV from measured ones on average, and mostly too deep; formation energies were 0.5 eV off for Schottky and Frenkel pairs, nearly all in halides, and a like calculation of neutral oxygen vacancies was 0.8 eV off. All those tests but the oxygen vacancies' had VASP's energies for the supercells, and not our DFT code's. The cells weren't relaxed again in our DFT code, which would usually change the energies only slightly. A capture's relaxation and emission peak are more sensitive to that."}, "notes": ["Each charge's spin was chosen at a k-point that splits degenerate levels, and in PBEsol unless another came close there, so a higher one may be the true one. Only the nearest neighbours are listed, so longer bonds may be left out. HSE06 often makes so wide a gap too narrow, by a few tenths of an eV or, in the widest, by over 2 eV, so levels may lie further from one edge or both than is given, and one just inside the true gap may be missed. The edges' error also passes into the formation energies of charged states, and of those with a shallow or localised carrier.", "The remaining notes are on the crystal's structure and ground state.", "The gap in r²SCAN is typically 20 to 30% too narrow, by our tests."], "values": {"host_band_gap_eV": 5.93, "stable_charges": [1, 0, -1], "transition_levels": [{"charges": "+1/0", "above_valence_band_eV": null, "below_conduction_band_eV": null}, {"charges": "0/-1", "above_valence_band_eV": 2.24, "below_conduction_band_eV": 3.69}], "formation_energy_with_fermi_level_at_valence_band_top_eV": {"+1": null, "0": 3.1, "-1": 5.34}, "formation_energy_with_fermi_level_in_mid_gap_eV": 2.37, "growth_for_these_energies": {"favours_the_defect": "most", "chemical_potentials_from_elements_at_0_K_eV": {"N": -1.03, "O": -3.28}, "in_equilibrium_with": ["N₂ gas at 1000 K and 1 bar", "elemental Sn", "solid SrHfO₃ from the Materials Project", "solid Sr₂SnO₄ from the Materials Project"]}, "unpaired_electrons": {"+1": null, "0": 1, "-1": 0}, "capture_of_a_carrier": {"charge_before": 0, "captures": "electron", "zero_phonon_line_eV": 3.69, "relaxation_energy_eV": 1.21, "mean_phonon_energy_meV": 52, "huang_rhys_factor": null, "classical_barrier_to_nonradiative_capture_eV": null, "emission_peak_if_radiative_eV": 2.48, "emission_width_at_300_K_eV": 0.68}}, "structure": {"cell": {"a": 5.757, "b": 5.779, "c": 8.146, "alpha": 90.03, "beta": 90.02, "gamma": 90.03}, "sites": [["Sr", "2i", 0.0061, 0.5249, 0.2511], ["Sr", "2i", 0.4955, 0.0256, 0.2514], ["Hf", "1a", 0, 0, 0], ["Hf", "1b", 0, 0, 0.5], ["Hf", "1e", 0.5, 0.5, 0], ["Sn", "1h", 0.5, 0.5, 0.5], ["O", "2i", 0.0668, 0.0145, 0.7498], ["O", "2i", 0.215, 0.285, 0.035], ["O", "2i", 0.2227, 0.2787, 0.4638], ["O", "2i", 0.2792, 0.7775, 0.4647], ["O", "2i", 0.2851, 0.7848, 0.0346], ["O", "2i", 0.4323, 0.5134, 0.749]], "relaxed_in": "r²SCAN", "starting_structure": "a guess, made by putting other elements into another crystal's structure, and relaxing or resizing it with learned potentials"}, "ground_state": {"method": "r²SCAN", "program": "our DFT code", "energy_above_hull_meV_per_atom": 0, "magnetic_order": "none"}, "notes_on_the_results": {"notes": ["Charges from +1 to −1 were calculated, in a supercell of 80 atoms whose images lie 11.5 Å apart. There, at one mean-value k-point, away from Γ, VASP relaxed 13 defect structures with PBEsol, and then, with r²SCAN, the best at each charge that the defect held. A relaxation stops, often at its first step in the second functional, once it is predicted to gain under 4 meV more in the first or 8 meV in the second, and that gain is counted. One that runs out of steps may have up to 50 meV left. The size correction (after Kumagai and Oba) uses a static permittivity of 23 to 28 by axis. Of three sites it is on the one that is lowest at a charge of −1, by 0.02 and 0.30 eV in PBEsol. Its other charges were started only there, and on another site its levels may differ. Of the six sites that O has, only three were calculated.", "Aligned by the mean electrostatic potential, HSE06's valence-band top lies 0.75 eV below r²SCAN's, and its conduction-band bottom 0.25 eV above r²SCAN's, whose gap is 4.93 eV with the supercell's settings. These values leave out spin–orbit coupling, which hardly changes the ground state's gap. Unless it is said below, a deep level stays put while those edges move, so its depth changes by that edge's shift.", "The formation energies and levels are from single points in our DFT code with r²SCAN, at the same k-point, on the structures that VASP relaxed: the perfect cell's and the defect's at charges of +1, 0 and −1. The elements' energies are our DFT code's too, as the chemical potentials are. The structures, the spins, the orbitals that decide which states count and the relaxation that follows a capture are VASP's. So are r²SCAN's own gap and band edges above, and the energy by which the perfect crystal traps a carrier, which therefore compares only roughly with the energies here.", "At a charge of −1, it has 1 Hf at 2.00 Å, 1 Sn at 2.03 Å and 3 Sr at 2.60 to 2.82 Å, where O had 1 Sn at 2.07 Å, 1 Hf at 2.08 Å and 3 Sr at 2.57 to 2.90 Å. At a charge of 0, with one unpaired electron and 75% of the atoms' spin on one N, it has 1 Sn at 2.09 Å, 1 Hf at 2.15 Å and 3 Sr at 2.68 to 2.87 Å, where O had 1 Sn at 2.07 Å, 1 Hf at 2.08 Å and 3 Sr at 2.57 to 2.90 Å. At a charge of +1, with two unpaired electrons and 71% of the atoms' spin on one N, it has 1 Sn at 2.15 Å, 1 Hf at 2.24 Å and 3 Sr at 2.82 to 2.96 Å, where O had 1 Sn at 2.07 Å, 1 Hf at 2.08 Å and 3 Sr at 2.57 to 2.90 Å.", "At a charge of 0 the defect can capture an electron from the conduction-band bottom, which frees 3.69 eV. The atoms then move, by 2.7 amu^½ Å in mass-weighted distance, and give 1.21 eV to phonons, so the emission peaks at 2.48 eV. Of that relaxation, 0.39 eV is the correction for the cell's size, mostly for the ions' polarisation beyond it. The motion and its forces are only those within the cell. By the forces that set off that motion, the phonons' mean energy is 52 meV. That makes the band 0.59 eV wide at half its height in the cold, and 0.68 eV at 300 K. The classical barrier to capture and the Huang–Rhys factor are too sensitive to the small forces that were left on the initial structure to be given. Any error in HSE06's gap passes into these energies. Stiff modes rule the phonons' mean energy, so a Huang–Rhys factor made from it would be a lower bound. The electron is taken from its band's edge, though by this method it first traps itself in this crystal, by 0.69 eV, which would lower the zero-phonon line by as much. In our tests in GaN, this method's emission peaks were 0.15 to 0.9 eV too low.", "N₂ and O₂ are taken as no richer than at 1000 K and 1 bar, and all else is at 0 K. With the Fermi level less than 0.59 eV below the conduction-band bottom its energy is below zero, so it would form until it had pushed the Fermi level back.", "With two or more holes, this defect may have a lower structure than the search found, since the atoms around it can then bond or move in more ways than were tried. So the values that this is likeliest to change aren't given, and the others are for the structures that were found."]}, "run_times": {"this_property": ["Our DFT code, r²SCAN single point (20 atoms, 36 k-points): 15 s on 4 vCPUs (Intel Xeon).", "Our DFT code, HSE06 single point with band energies (20 atoms, 24 k-points, bands at 2 k-points): 1.9 min on 16 vCPUs (AMD EPYC).", "Our DFT code, r²SCAN single point with band energies (20 atoms, 64 k-points, bands at 4 k-points): 11 s on 16 vCPUs (AMD EPYC).", "Our DFT code, r²SCAN DFPT Γ-point phonons, permittivity and Born charges with their ground state (20 atoms, 36 k-points, further k-points of its own for the field's response): 65 s on 16 vCPUs (AMD EPYC).", "pydefect, finite-size charge corrections, 14 runs: 1 to 3 s each on 4 vCPUs (AMD EPYC), summing to 32 s.", "Our DFT code, r²SCAN single point, 4 runs (80 atoms, 1 k-point): from 34 s (charged cell) to 2.9 min (spin-polarised) on 4 vCPUs (Intel Xeon), summing to 5.3 min.", "Its runs, timed or not, include those on the perfect crystal, and any on an element, but not those behind its hull of competing phases."]}}